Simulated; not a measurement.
{"title": "Co-reactant's ligand exchange, on α-cristobalite SiO₂(101) with 4.9 single silanols per nm²: first BF₃ binds at O–H and loses F as HF; and in this step H₂O replaces the grafted group's F with OH, releasing HF", "sort": "co-reactant's ligand exchange", "process": "Steps of this sort occur in a co-reactant's half-cycle of atomic layer deposition. These molecules and this surface are one of many combinations that were calculated for comparison, and need not be a working process.", "equation": "O–BF₂* + H₂O → O–BF(OH)* + HF", "notation": "A star marks what is bound to the surface. The atoms before a grafted atom count the surface's hydrogens that its ligands have taken, and it may be bonded to more.", "surface": "α-cristobalite SiO₂(101) with 4.9 single silanols per nm², carrying the product of O–H* + BF₃ → O–BF₂* + HF. Its B atom is bonded to one O of the face's own", "molecules": ["BF₃, boron trifluoride", "H₂O, water", "HF, hydrogen fluoride"], "series": [{"series": "on α-cristobalite SiO₂(101) with 4.9 single silanols per nm²: first BL₃ binds at O–H and loses L as HL; and in this step H₂O replaces the grafted group's L with OH, releasing HL", "what_changes": "the ligand L", "here": "F"}, {"series": "on α-cristobalite SiO₂(101) with 4.9 single silanols per nm²: first BF₃ binds at O–H and loses F as HF; and in this step HY replaces the grafted group's F with Y, releasing HF", "what_changes": "the molecule HY", "here": "H₂O"}, {"series": "on α-cristobalite SiO₂(101) with 4.9 single silanols per nm²: first BF₃ binds at O–H and loses F as HF; and in this step H₂O replaces the grafted group's F with OH, releasing HF, with or without a helper, whose own adsorption counts in energies from the gas", "what_changes": "the helping molecule", "here": "none"}], "method": {"slab": "The slab was cut from the bulk crystal, with two sheets of tetrahedra. Its lowest layers are held at the bulk's places, and their cut bonds are capped with H. Its top was annealed with the learned potential PET-MAD-S 1.6, and r²SCAN+rVV10 then chose among several forms. The cell has r²SCAN+rVV10's own lattice constants. For this record DFT relaxed all but the 40 held atoms of the slab's 114 (BSi₃₂H₁₅O₆₄F₂), in a periodic cell of 12.86 by 12.86 Å at 99° (1.63 nm²) that is 22.5 Å high. Any DFT that went into making the slab beforehand, as for its lattice constants, was done in our DFT code, another plane-wave PAW code.", "dft": "Plane-wave PAW DFT in VASP 6.6.1, with a cutoff of 500 eV, the Γ point alone, Gaussian smearing of 0.01 eV and a dipole correction. Each gas is one molecule in a box, at the same cutoff. The PAW datasets are VASP's B_GW, F_GW_new, H_GW, O_GW_new and Si, whose projectors are applied in real space on slabs. Structures were converged on r²SCAN+rVV10's own forces, to 0.03 eV/Å unless a doubt says otherwise, by our optimiser, in which a learned potential only chooses the next point. Each energy is then a single point from a fresh start, with its total moment held at a whole number. Where a closed shell on a slab had orbitals that polarise easily, or a narrow gap, a start with opposed moments was tried too, and a triplet if that won, if the gap was narrow or, in r²SCAN+rVV10, if one atom had filled and empty levels close together. A molecule with a small gap was tried at other total moments. Other methods began from r²SCAN+rVV10's moments, and on a slab kept an open shell's total. The lowest state is given, and that search can miss a lower one. The values in HSE06-D3(BJ), rev-vdW-DF2 and RPBE are such single points on r²SCAN+rVV10's structures, and not those methods' own minima or saddles. RPBE has no dispersion term, so can put a state that dispersion binds, as it does a large adsorbed molecule, far too high. Short launches in RPBE start each run, seed its spins, and print the charges of r²SCAN+rVV10's orbitals, which they then hold still. Their energies and forces, of which VASP can warn, aren't used.", "search": "Paths were searched with the potential PET-MAD (PET-MAD-S 1.6, learned from r²SCAN without spin), with D3(BJ) added. From 6 choices of reacting atoms it relaxed 200 poses with the bonds half made, tried to climb from 29 of them to saddles, and drove the bonds from 20 other starts, and found 43 paths, repeats included. The choices were of these sorts: at the grafted B, with the molecule's hydrogen going straight to the F; at the grafted B, with the molecule's proton passed on by an OH bonded to one Si. A second learned potential made 152 further searches for saddles and relaxed 200 poses of the adsorbed gas. The path that is given began as the second potential's proposal. 10 of the lowest paths were then tried in DFT. The record gives one that runs downhill from the gas if there is one, and otherwise the lowest, preferring those without side reactions. Each saddle has a negative curvature in DFT, and was followed down on both sides. A lower path, or another reaction altogether, may exist. Any barrier between the gas and the path's start wasn't searched for in DFT.", "clusters": "A value “on a cluster” is the slab's in HSE06-D3(BJ), plus the named method's less HSE06-D3(BJ)'s on H7BF2O3Si, which is cut from each structure around the reacting atoms, with H on its 4 cut bonds. A gas is its own cluster. Those runs are PySCF's, all-electron and scalar-relativistic (X2C), with density fitting and no counterpoise correction. The functionals are in x2c-TZVPPall with added diffuse functions, and the VV10 and rVV10 terms are evaluated on densities that were converged without them. CCSD(T) is on restricted Hartree–Fock orbitals in x2c-TZVPPall, with a frozen core, and without the empty natural orbitals that MP2 and HSE06 hardly fill. MP2 adds those orbitals and the step to x2c-QZVPPall with diffuse functions, without extrapolating. Whatever the cluster leaves out, such as most of a molecule's binding by dispersion, stays the hybrid's. As a test of the cut, the change from r²SCAN+rVV10 to HSE06-D3(BJ) in the barrier differs by 0.01 eV between cluster and slab, or 2% of that value. In six other cases, ωB97M-V's values on a cluster lay a mean 0.07 eV (6%) from its values on the whole slab in our DFT code, mostly binding more, and 0.19 eV (25%) for one adsorption.", "zero_point_terms": "They are harmonic, from the vibrations of 10 atoms at and around the reacting bonds, with all the others held. Each is for r²SCAN+rVV10's own states, and needn't suit a method whose value is between others. DFT's are from central differences of 0.03 Å, which soften the turning of an X–H, so that a free H₂'s or HF's reads up to about 200i cm⁻¹. "}, "known_errors": ["This sort of step missed our check against measurements. Against 4 measured apparent activation energies, of silanes with silica's OH and of water with Al–CH₃, with zero-point terms added, r²SCAN+rVV10 was off by 0.27 eV on average (31% of their mean size), and too low in 2. On the same structures the error was 0.26 eV (30%) in HSE06-D3(BJ), 0.28 eV (33%) in rev-vdW-DF2, 0.48 eV (56%) in RPBE. Of 5 differences over 0.3 eV between those cases, r²SCAN+rVV10 had the right sign in 3, and was off by 0.45 eV (55%) on average. One reference was measured in supercritical CO₂, and one is our slope through two measured rates. No barrier of a metal precursor, or on a nitride, was checked. As a rough test of energies, one molecule's ligand exchanges in r²SCAN+rVV10 released this share of a whole cycle's measured heat, which includes the film's condensation: 72% for Al₂O₃. These checks, and any counts of repeated searches, are from calculations in our DFT code, another code. On our DFT code's structures for 81 cases, VASP's barriers and energies differed from that code's by a mean 0.016 eV in r²SCAN+rVV10 (1.4% of their mean size), by 0.009 eV or less in HSE06-D3(BJ) and RPBE (under 1%), and by 0.031 eV in rev-vdW-DF2 (3%). In the 38 quickest of 64 cases that were repeated whole, r²SCAN+rVV10's values differed by a median 0.013 eV (1%). But three of those searches ended with another path or site, and had values up to fourfold, or 1.5 eV, apart.", "In 97 random steps of this kind, searched with one potential, a second search with twice the tries found a path more than 0.1 eV lower, or one with no barrier, in 16, where barriers averaged 0.9 eV. Three slower ones hadn't ended, and neither search can find a mechanism that wasn't among its routes.", "In our DFT code, a finer k-mesh moved barriers and reaction energies by under 0.01 eV on average (under 1%), and by 0.17 eV at most.", "Energies are electronic ones, extrapolated to no smearing, with no zero-point, thermal or entropy terms and no spin–orbit coupling. They hold for this slab and coverage, and the slab's size wasn't varied for this case."], "reacting_bonds": {"site_and_mechanism": "at the grafted B, with the molecule's proton passed on by an OH bonded to one Si", "bonds_to_form": ["B112–O115", "H116–O104", "H108–F113"], "bonds_to_break": ["O115–H116", "O104–H108"], "bonds_free_to_break_or_stay": ["B112–F113"]}, "outcome": "One saddle was found on the path. The path's largest rise is from the adsorbed complex to the products apart.", "values": [{"quantity": "barrier", "definition": "The energy of the saddle less that of the adsorbed complex. The path itself starts 0.22 eV above the latter, and no barrier between those two was calculated.", "eV": {"r²SCAN+rVV10": 0.76, "CCSD(T) on a cluster": 0.89, "HSE06-D3(BJ)": 0.81, "rev-vdW-DF2": 0.72, "RPBE": 0.74, "ωB97M-V on a cluster": 0.86}, "agreement": "The slab's 3 methods with dispersion span 0.09 eV, or 12% of r²SCAN+rVV10's value.", "zero_point_term_to_add_eV": {"r²SCAN+rVV10": -0.09}}, {"quantity": "saddle's energy from the gas", "definition": "The energy of the saddle less that of the reactants apart. It's negative where the saddle lies below the gas's level.", "eV": {"r²SCAN+rVV10": -0.19, "CCSD(T) on a cluster": 0.03, "HSE06-D3(BJ)": -0.1, "rev-vdW-DF2": -0.14, "RPBE": 0.33, "ωB97M-V on a cluster": -0.05}, "agreement": "The slab's 3 methods with dispersion agree on the sign, and span 0.09 eV, or 47% of r²SCAN+rVV10's value. RPBE, without dispersion, has the opposite sign to r²SCAN+rVV10. CCSD(T) on a cluster has the opposite sign to r²SCAN+rVV10.", "zero_point_term_to_add_eV": {"r²SCAN+rVV10": 0.06}}, {"quantity": "reverse barrier", "definition": "The energy of the saddle less that of the path's end.", "eV": {"r²SCAN+rVV10": 0.28, "CCSD(T) on a cluster": 0.41, "HSE06-D3(BJ)": 0.36, "rev-vdW-DF2": 0.28, "RPBE": 0.46, "ωB97M-V on a cluster": 0.37}, "agreement": "The slab's 3 methods with dispersion span 0.08 eV, or 29% of r²SCAN+rVV10's value.", "zero_point_term_to_add_eV": {"r²SCAN+rVV10": -0.05}}, {"quantity": "largest rise", "definition": "Each method's own largest rise from one state to a later one, between the reactants and the products, among the states that it calculated. In r²SCAN+rVV10 it's from the adsorbed complex to the products apart.", "eV": {"r²SCAN+rVV10": 1.02, "CCSD(T) on a cluster": 0.89, "HSE06-D3(BJ)": 0.94, "rev-vdW-DF2": 0.91, "RPBE": 0.74, "ωB97M-V on a cluster": 0.95}, "agreement": "The slab's 3 methods with dispersion span 0.11 eV, or 11% of r²SCAN+rVV10's value.", "zero_point_term_to_add_eV": {"r²SCAN+rVV10": -0.15}}, {"quantity": "adsorption energy", "definition": "The energy of the adsorbed complex less that of the reactants apart. It's negative where the gas binds, before it reacts. Only places near the reacting sites were searched.", "eV": {"r²SCAN+rVV10": -0.95, "CCSD(T) on a cluster": -0.86, "HSE06-D3(BJ)": -0.92, "rev-vdW-DF2": -0.85, "RPBE": -0.41, "ωB97M-V on a cluster": -0.91}, "agreement": "The slab's 3 methods with dispersion agree on the sign, and span 0.10 eV, or 11% of r²SCAN+rVV10's value. RPBE, without dispersion, has the same sign as r²SCAN+rVV10.", "zero_point_term_to_add_eV": {"r²SCAN+rVV10": 0.15}}, {"quantity": "reaction energy", "definition": "The energy of the products apart less that of the reactants apart. It's negative where the step releases energy. The surface after was relaxed from this path's end, and may not be in its lowest form.", "eV": {"r²SCAN+rVV10": 0.07, "CCSD(T) on a cluster": 0.04, "HSE06-D3(BJ)": 0.02, "rev-vdW-DF2": 0.06, "RPBE": 0.07, "ωB97M-V on a cluster": 0.04}, "agreement": "The slab's 3 methods with dispersion agree on the sign, and span 0.05 eV. RPBE, without dispersion, has the same sign as r²SCAN+rVV10.", "zero_point_term_to_add_eV": {"r²SCAN+rVV10": 0.0}}, {"quantity": "reaction energy to the lowest product found", "definition": "The same equation's energy, to the lowest product of a separate search over sites and conformers, which a learned potential proposed and DFT relaxed. No path to that product was calculated. This case's series take this value. Its route or site, before it relaxed: at the grafted B, with the molecule's proton passed on by an OH bonded to one Si. In it O104 is bonded to H116 and Si81; B112 is bonded to F114, O98 and O115; O115 is bonded to H117 and B112; H116 is bonded to O104.", "eV": {"r²SCAN+rVV10": -0.04, "HSE06-D3(BJ)": -0.09, "rev-vdW-DF2": -0.05, "RPBE": 0.04}, "agreement": "The slab's 3 methods with dispersion agree on the sign, and span 0.05 eV. RPBE, without dispersion, has the opposite sign to r²SCAN+rVV10."}, {"quantity": "reaction energy before anything leaves", "definition": "The energy of the path's end less that of the reactants apart.", "eV": {"r²SCAN+rVV10": -0.47, "CCSD(T) on a cluster": -0.38, "HSE06-D3(BJ)": -0.46, "rev-vdW-DF2": -0.42, "RPBE": -0.13, "ωB97M-V on a cluster": -0.43}, "agreement": "The slab's 3 methods with dispersion agree on the sign, and span 0.05 eV, or 11% of r²SCAN+rVV10's value. RPBE, without dispersion, has the same sign as r²SCAN+rVV10.", "zero_point_term_to_add_eV": {"r²SCAN+rVV10": 0.11}}, {"quantity": "desorption energy of what leaves", "definition": "The energy of the products apart less that of the path's end. It includes the surface's relaxation afterwards, and no barrier to it was searched for.", "eV": {"r²SCAN+rVV10": 0.54, "CCSD(T) on a cluster": 0.42, "HSE06-D3(BJ)": 0.48, "rev-vdW-DF2": 0.48, "RPBE": 0.2, "ωB97M-V on a cluster": 0.47}, "agreement": "The slab's 3 methods with dispersion agree on the sign, and span 0.06 eV, or 11% of r²SCAN+rVV10's value. RPBE, without dispersion, has the same sign as r²SCAN+rVV10.", "zero_point_term_to_add_eV": {"r²SCAN+rVV10": -0.1}}], "rate_constants": {"about": "log₁₀ of rates in s⁻¹ over one saddle at one site, by harmonic transition-state theory. Each takes its method's energies, and r²SCAN+rVV10's quantum vibrations of the atoms that the zero-point terms cover, with those under 50 cm⁻¹ raised to that. The spread is that of the methods with dispersion. It isn't the whole error, since tunnelling, other paths, anharmonic motion and the other atoms' entropy are left out. None is given where a barrier is too low for the theory, or from a molecule that the method binds by under 3kT. They haven't been checked against measurements, and aren't rates of growth or etching.", "tables": [{"of": "From the gas over the saddle. It's for a free site and an ideal gas at 1 Torr, and holds while adsorbed molecules mostly desorb again. None is given where they would mostly fill the site. The products lie above this saddle, so the whole step can be far slower.", "rates": [{"celsius": 100, "log10_per_second": {"r²SCAN+rVV10": 3.1, "CCSD(T) on a cluster": 0.0, "HSE06-D3(BJ)": 1.9, "rev-vdW-DF2": 2.3, "RPBE": -4.0, "ωB97M-V on a cluster": 1.2}, "spread_in_decades": 3.1}, {"celsius": 200, "log10_per_second": {"r²SCAN+rVV10": 2.5, "CCSD(T) on a cluster": 0.1, "HSE06-D3(BJ)": 1.5, "rev-vdW-DF2": 1.9, "RPBE": -3.1, "ωB97M-V on a cluster": 1.0}, "spread_in_decades": 2.4}, {"celsius": 300, "log10_per_second": {"r²SCAN+rVV10": 2.1, "CCSD(T) on a cluster": 0.1, "HSE06-D3(BJ)": 1.3, "rev-vdW-DF2": 1.6, "RPBE": -2.5, "ωB97M-V on a cluster": 0.9}, "spread_in_decades": 2.0}, {"celsius": 400, "log10_per_second": {"r²SCAN+rVV10": 1.9, "CCSD(T) on a cluster": 0.2, "HSE06-D3(BJ)": 1.2, "rev-vdW-DF2": 1.4, "RPBE": -2.1, "ωB97M-V on a cluster": 0.8}, "spread_in_decades": 1.7}]}, {"of": "From the adsorbed complex over the saddle. The molecule can desorb instead, so this doesn't rank gases by how readily they react. The products lie above this saddle, so the whole step can be far slower.", "rates": [{"celsius": 100, "log10_per_second": {"r²SCAN+rVV10": 3.5, "CCSD(T) on a cluster": 1.7, "HSE06-D3(BJ)": 2.7, "rev-vdW-DF2": 4.0, "RPBE": 3.7, "ωB97M-V on a cluster": 2.1}, "spread_in_decades": 2.3}, {"celsius": 200, "log10_per_second": {"r²SCAN+rVV10": 5.4, "CCSD(T) on a cluster": 4.0, "HSE06-D3(BJ)": 4.8, "rev-vdW-DF2": 5.8, "RPBE": 5.6, "ωB97M-V on a cluster": 4.3}, "spread_in_decades": 1.8}, {"celsius": 300, "log10_per_second": {"r²SCAN+rVV10": 6.6, "CCSD(T) on a cluster": 5.5, "HSE06-D3(BJ)": 6.1, "rev-vdW-DF2": 7.0, "RPBE": 6.8, "ωB97M-V on a cluster": 5.7}, "spread_in_decades": 1.5}, {"celsius": 400, "log10_per_second": {"r²SCAN+rVV10": 7.5, "CCSD(T) on a cluster": 6.5, "HSE06-D3(BJ)": 7.1, "rev-vdW-DF2": 7.8, "RPBE": 7.6, "ωB97M-V on a cluster": 6.7}, "spread_in_decades": 1.3}]}, {"of": "Backwards from the path's end over the saddle. The molecule can desorb instead, so this doesn't rank gases by how readily they react.", "rates": [{"celsius": 100, "log10_per_second": {"r²SCAN+rVV10": 8.4, "CCSD(T) on a cluster": 6.5, "HSE06-D3(BJ)": 7.3, "rev-vdW-DF2": 8.3, "RPBE": 5.9, "ωB97M-V on a cluster": 7.1}, "spread_in_decades": 1.9}, {"celsius": 200, "log10_per_second": {"r²SCAN+rVV10": 8.9, "CCSD(T) on a cluster": 7.5, "HSE06-D3(BJ)": 8.1, "rev-vdW-DF2": 8.9, "RPBE": null, "ωB97M-V on a cluster": 7.9}, "spread_in_decades": 1.4}, {"celsius": 300, "log10_per_second": {"r²SCAN+rVV10": 9.3, "CCSD(T) on a cluster": 8.1, "HSE06-D3(BJ)": 8.6, "rev-vdW-DF2": 9.3, "RPBE": null, "ωB97M-V on a cluster": 8.5}, "spread_in_decades": 1.2}, {"celsius": 400, "log10_per_second": {"r²SCAN+rVV10": 9.6, "CCSD(T) on a cluster": 8.6, "HSE06-D3(BJ)": 9.0, "rev-vdW-DF2": 9.6, "RPBE": null, "ωB97M-V on a cluster": 8.9}, "spread_in_decades": 1.0}]}]}, "notes": ["HSE06-D3(BJ)'s exact exchange is on VASP's coarser grid (PRECFOCK = Fast). "], "states": {"about": "All of these are r²SCAN+rVV10's, unless a key names another method. An atom's number is its place in the cell, and a bonded neighbour is any atom within about 1.3 times the sum of the covalent radii, which at a saddle can be a mere contact. Energies count from the surface before the step, with any arriving gas far away. An imaginary wavenumber is from DFT's curvature along a direction that the optimiser's model gave, so its size is roughly a lower limit. Stiff vibrations are the harmonic ones above 1300 cm⁻¹, of the atoms around the reacting bonds alone. A slab's gap and edges are those of the whole thin slab at its k-points, surface states and underside included, so they aren't the material's own. Where a molecule has no bound empty level, its LUMO is a state of its box. The dipole is the whole cell's, and is positive where its positive end is on top. Bader's charges are from VASP's smooth valence density, in basins that critic2 found, and in tests lay up to 0.23 e from those of our DFT code (about 6% of Si's, and 10% of H's). ", "in_order": [{"state": "the surface before the step", "is": "a minimum", "lengths_Å": {"H108–F113": 3.59, "O104–H108": 0.97, "B112–F113": 1.33}, "stiff_vibrations_per_cm": [1356, 1454, 3761], "bonded_neighbours_Å": {"O104": "H108 0.97, Si81 1.62", "H108": "O104 0.97", "B112": "F114 1.32, F113 1.33, O98 1.34", "F113": "B112 1.33"}, "bader_charges_e": {"O104": -1.48, "H108": 0.69, "B112": 2.45, "F113": -0.83}, "gap_eV": {"r²SCAN+rVV10": 6.76, "HSE06-D3(BJ)": 7.82}, "band_edges_from_the_vacuum_eV": {"r²SCAN+rVV10": {"highest_filled": -8.43, "lowest_empty": -1.67}, "HSE06-D3(BJ)": {"highest_filled": -9.31, "lowest_empty": -1.49}}, "dipole_e_Å": -0.21}, {"state": "the arriving gas", "is": "a molecule of H₂O", "lengths_Å": {"O115–H116": 0.96}, "stiff_vibrations_per_cm": [1629, 3778, 3882], "bonded_neighbours_Å": {"O115": "H116 0.96, H117 0.96", "H116": "O115 0.96"}, "bader_charges_e": {"O115": -1.25, "H116": 0.62}, "homo_lumo_gap_eV": {"r²SCAN+rVV10": 7.19, "HSE06-D3(BJ)": 7.95}}, {"state": "the adsorbed complex", "is": "a minimum off the path, the lowest that was found with the gas whole, which may lie at another site", "energy_eV": -0.95, "lengths_Å": {"O115–H116": 0.99, "O115–B112": 1.61, "H117–O105": 1.76}, "stiff_vibrations_per_cm": [1684, 3298, 3299, 3749], "bonded_neighbours_Å": {"O105": "H109 0.97, Si82 1.63", "B112": "F114 1.35, F113 1.41, O98 1.40, O115 1.61", "O115": "H116 0.99, H117 0.99, B112 1.61", "H116": "O115 0.99", "H117": "O115 0.99"}, "bader_charges_e": {"O105": -1.49, "B112": 2.47, "O115": -1.37, "H116": 0.69, "H117": 0.69, "sum over the atoms from the gas": 0.01}, "gap_eV": {"r²SCAN+rVV10": 6.59, "HSE06-D3(BJ)": 7.69}, "dipole_e_Å": -0.25}, {"state": "the path's start", "is": "a minimum", "energy_eV": -0.73, "lengths_Å": {"B112–O115": 1.66, "H116–O104": 1.55, "H108–F113": 2.73, "O115–H116": 1.02, "O104–H108": 0.97, "B112–F113": 1.39}}, {"state": "the saddle", "is": "a saddle", "energy_eV": -0.19, "lengths_Å": {"B112–O115": 1.45, "H116–O104": 1.0, "H108–F113": 1.2, "O115–H116": 1.71, "O104–H108": 1.15, "B112–F113": 1.7}, "angles_deg": {"H116–O115–B112": 106, "F113–B112–O115": 103, "O115–H116–O104": 143, "H108–O104–H116": 92, "O104–H108–F113": 162, "B112–F113–H108": 105}, "imaginary_wavenumber_per_cm": 308, "stiff_vibrations_per_cm": [1342, 1424, 1765, 3107, 3795], "bonded_neighbours_Å": {"O104": "H116 1.00, H108 1.15, Si81 1.69", "H108": "O104 1.15, F113 1.20", "B112": "F114 1.35, F113 1.70, O98 1.38, O115 1.45", "F113": "H108 1.20, B112 1.70", "O115": "H117 0.96, B112 1.45", "H116": "O104 1.00"}, "bader_charges_e": {"O104": -1.44, "H108": 0.71, "B112": 2.45, "F113": -0.8, "O115": -1.44, "H116": 0.68}, "gap_eV": {"r²SCAN+rVV10": 6.61, "HSE06-D3(BJ)": 7.7}, "dipole_e_Å": -0.05}, {"state": "the path's end", "is": "a minimum", "energy_eV": -0.47, "lengths_Å": {"B112–O115": 1.39, "H116–O104": 0.97, "H108–F113": 0.98, "O115–H116": 2.07, "O104–H108": 1.49, "B112–F113": 2.66}, "stiff_vibrations_per_cm": [1335, 1499, 2906, 3640, 3801], "bonded_neighbours_Å": {"O104": "H116 0.97, Si81 1.65", "H108": "F113 0.98", "B112": "F114 1.32, O98 1.34, O115 1.39", "F113": "H108 0.98", "O115": "H117 0.96, B112 1.39", "H116": "O104 0.97"}, "bader_charges_e": {"O104": -1.44, "H108": 0.77, "B112": 2.43, "F113": -0.82, "O115": -1.45, "H116": 0.66}, "gap_eV": {"r²SCAN+rVV10": 6.5, "HSE06-D3(BJ)": 7.52}, "dipole_e_Å": 0.13}, {"state": "the surface after the step", "is": "a minimum", "lengths_Å": {"B112–O115": 1.36, "H116–O104": 0.96, "O115–H116": 3.81}, "stiff_vibrations_per_cm": [1361, 1458, 3815, 3822], "bonded_neighbours_Å": {"O104": "H116 0.96, Si81 1.63", "B112": "F114 1.34, O98 1.34, O115 1.36", "O115": "H117 0.96, B112 1.36", "H116": "O104 0.96"}, "bader_charges_e": {"O104": -1.44, "B112": 2.42, "O115": -1.42, "H116": 0.64}, "gap_eV": {"r²SCAN+rVV10": 6.61, "HSE06-D3(BJ)": 7.65}, "band_edges_from_the_vacuum_eV": {"r²SCAN+rVV10": {"highest_filled": -7.93, "lowest_empty": -1.33}, "HSE06-D3(BJ)": {"highest_filled": -8.85, "lowest_empty": -1.19}}, "dipole_e_Å": 0.14}, {"state": "the leaving gas", "is": "a molecule of HF", "lengths_Å": {"H108–F113": 0.92}, "stiff_vibrations_per_cm": [4047], "bonded_neighbours_Å": {"H108": "F113 0.92", "F113": "H108 0.92"}, "bader_charges_e": {"H108": 0.77, "F113": -0.77}, "homo_lumo_gap_eV": {"r²SCAN+rVV10": 9.72, "HSE06-D3(BJ)": 10.72}}]}, "structures": {"about": "Positions in Å of the reacting groups and the atoms that hold them, with the vacuum along +z. The slab is periodic in its plane, so two bonded atoms may be printed a cell apart. The minima and saddles are r²SCAN+rVV10's.", "the path's start": "Si81 5.11 12.23 12.73; O98 1.35 11.19 13.84; O104 4.93 11.51 14.21; H108 5.08 10.55 14.21; B112 1.81 10.81 15.11; F113 2.64 9.70 15.13; F114 0.90 10.82 16.12; O115 2.82 12.06 15.54; H116 3.71 11.90 15.08; H117 2.96 12.04 16.49", "the saddle": "Si81 5.15 12.33 12.73; O98 1.41 11.23 13.78; O104 4.86 11.81 14.31; H108 4.24 10.86 14.49; B112 2.00 11.15 15.03; F113 3.34 10.14 14.81; F114 1.35 10.53 16.03; O115 2.61 12.41 15.42; H116 4.20 12.40 14.79; H117 2.61 12.49 16.38", "the path's end": "Si81 5.12 12.34 12.77; O98 1.42 11.29 13.75; O104 4.84 11.79 14.31; H108 4.23 10.50 14.70; B112 1.57 11.35 15.08; F113 3.69 9.74 15.02; F114 0.97 10.52 15.92; O115 2.31 12.41 15.59; H116 4.21 12.36 14.80; H117 2.31 12.41 16.55"}, "run_times": ["search for the lowest product with the learned potential PET-MAD and D3(BJ), 2 runs (116 to 117 atoms): 553 to 605 s each on 16 vCPUs (AMD EPYC).", "first guesses at the step's saddles with the learned potential PET-MAD and D3(BJ), 2 runs (116 to 117 atoms): 403 to 549 s each on 16 vCPUs (AMD EPYC).", "relaxations with a learned potential, and not DFT, 3 runs (114 to 117 atoms): 19 to 45 s each on one shared H100.", "checks of the proposed structures with the learned potential PET-MAD and D3(BJ), 3 runs (116 to 117 atoms): 48 to 282 s each on 8 vCPUs (AMD EPYC, Intel Xeon).", "search for the step's paths with the learned potential PET-MAD and D3(BJ) (117 atoms): 5,052 s on 16 vCPUs (AMD EPYC).", "searches for saddles and their ends with a learned potential, and not DFT, 3 runs (117 atoms): 20 to 309 s each on one shared H100.", "single points of a molecule or a capped cluster in HSE06-D3(BJ), ωB97M-V, r²SCAN+rVV10, in a triple-zeta basis, in PySCF, 7 runs (2 to 14 atoms): 7 to 98 s each on 8 vCPUs (AMD EPYC).", "CCSD(T) of a molecule or a capped cluster in a triple-zeta basis, with MP2 in a quadruple-zeta one, in PySCF, 4 runs (2 to 12 atoms): 6 to 120 s each on 8 vCPUs (AMD EPYC).", "CCSD(T) of a molecule or a capped cluster in a triple-zeta basis, with MP2 in a quadruple-zeta one, in PySCF, 3 runs (14 atoms): 149 to 294 s each on 16 vCPUs (AMD EPYC, Intel Xeon)."]}